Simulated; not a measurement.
{"case": "Co in place of Mo at the interface of MoSi₂(110) on Si(111)", "method": "The results below are calculated by density functional theory, and not measured. Each follows the name of its functional. The learned potential PET-MAD relaxed 179 starting structures. From its lowest and undistorted sites, r²SCAN in our DFT code (PAW, 500 eV, Gaussian smearing of 0.1 eV) relaxed 16 to 0.02 eV/Å on a shifted 3×3 k-mesh, and gave the listed sites' values on 6×6. The slab has a dipole correction. Its two ends are held, at the distance that PET-MAD's relaxation or else the clean cell gave, unless r²SCAN's stress across it was over 0.3 GPa and so reset that. HSE06, also in our DFT code, ran on the whole cell at r²SCAN's structures. Its value is its difference from r²SCAN on 3×3, added to r²SCAN's. Taking that on 2×2 instead moves the energies and shifts that are given by up to 0.01 eV. For 2 of HSE06's sites our DFT code warned that a state with a gap or unpaired electrons might lie lower, which wasn't pursued. Band edges are the bulk crystal's in the same functional, placed in the cell by the potential at its atoms. A site has spin only where a moment is given. Nothing has spin–orbit coupling.", "check_against_measurements": "This method failed its check against measurements: r²SCAN missed 14 segregation and partition energies at silicides and germanides by 0.46 eV (root mean square), against 0.28 eV for guessing zero, though nearly all of those rest on one study each and about half weren't at equilibrium. Its shifts at the lowest site missed 22 measured changes in the effective barrier, mostly at unknown densities of dopant, by 0.26 eV, against 0.29 eV for guessing no change, and had the right sign for only 11 of the 15 that were 0.1 eV or more. No measurement tested the segregation energy from the semiconductor's interior, which site is lowest, the barriers themselves, or any value in HSE06 or at the lower density.", "numerical_checks": "In 24 cases at contacts, r²SCAN single points in VASP came within 0.08 eV of our DFT code's for one segregation energy each and any shift, and a finer k-mesh moved those by up to 0.04 eV. A longer search found no lower site for that energy but for a form of Se in Si that only a dense sheet can take. A slab thinner by a fifth moved four dopants' energies at one contact by up to 0.07 eV from the semiconductor's interior and 0.13 eV from the metal's.", "limits": "This is one ordered interface at 0 K, with one dopant atom in each cell. It has no steps, dislocations, vacancies, clusters or second phases, which can dominate a real sample, and nothing tests whether so much of the dopant would dissolve.", "interface": "Calculated figures here are r²SCAN's, unless another method is named. MoSi₂ (C11b, space group I4/mmm, with a = 3.20 and c = 7.82 Å before straining) is laid with its (110) face on Si(111), and its [0 0 1] direction along the semiconductor's [1 −1 0]. The semiconductor has r²SCAN's own lattice, and the contact is strained to fit it, by −1.5% along that direction and −1.8% across it. That leaves it under a mean compression of 7.0 GPa, which a relaxed film lacks. That stress raises a dopant's energy inside the contact by about 0.22 eV for each 5 Å³ that it adds, and does the opposite for one that shrinks the crystal. This orientation was picked because it fits a small cell, and needn't be the one in which a real film grows. The Si ends in a plane of 4 Si. The next plane has 4 Si, and the one over it 6 Si and 3 Mo. At the interface, 4 Si lie off the contact's own sites, and are counted with it. The bonds from the semiconductor to the contact, up to 1.2 times the sum of the covalent radii, are 4 Si–Si of 2.34 to 2.37 Å. The slab has 29 Å of the semiconductor under 16 Å of the contact. The contact's far face is held on the strained crystal's sites, and is bare. Hydrogen closes every bond of the semiconductor's far face. The learned potential PET-MAD searched over where each crystal ends and how the two lie, with single atoms of Mo and Si added or removed, and r²SCAN relaxed 8 of its lowest structures. The lowest of those was taken. Short anneals with that potential then found no lower arrangement of the same atoms, and in r²SCAN another is only 0.05 eV higher. The search may have missed a lower structure, and kept only abrupt ones, so any mixing or further reaction of the two crystals is left out. The structure wasn't compared with a measured one.", "definitions": "The segregation energy is that of the cell with Co on the lowest site found at the interface, less that with it on the lowest found in one side's interior, both in place of Mo. It is negative where the dopant prefers the interface, which reaches from about 3.1 Å under the boundary to 4.2 Å over it. The boundary is the height at which Si, below, meets MoSi₂. The energies in sites count from that lowest site at the interface. Every cell is neutral and has one dopant, so in an interior too the dopants form a sheet. Its carriers can pass to the other side, 1 to 2 nm away, so that reference isn't a bulk crystal's at a set Fermi level. The shift is the doped cell's barrier for electrons less the clean cell's, from the electrostatic potential at the deep atoms of each side, so that it includes any band bending in the first 1 to 2 nm. The barrier for holes changes by as much the other way. A barrier lies between the Fermi level and a band edge of bulk Si, and is negative where the Fermi level is in that band. Co was also tried in place of Si or as an interstitial, with DFT only where the potential put that near the lowest. Sites that replace different atoms are compared at the chemical potentials that the crystals Si and MoSi₂ set.", "warnings": ["There is no value at a lower density, so how far the results are from a lone dopant's is untested.", "Some of these results are doubtful; see the notes after them."], "dopant_density_in_1e14_per_cm2": 1.95, "segregation_energy_eV": {"from the interior of MoSi₂": {"r2SCAN": -1.2, "HSE06": null}}, "electron_barrier_shift_eV": {"r2SCAN": -0.24, "HSE06": -0.34}, "lowest_site_at_the_interface": {"relaxed_in": "r2SCAN", "place": "the second atomic layer of MoSi₂", "sort": "in place of Mo", "height_over_the_boundary_A": 3.2, "neighbours": "9 Si at 2.30 to 2.55 Å and 2 Mo at 3.00 to 3.06 Å", "replaces_atom": 98}, "barriers_eV": {"r2SCAN": {"clean": {"for electrons": 0.31, "for holes": 0.47}, "doped": {"for electrons": 0.07, "for holes": 0.71}}, "HSE06": {"clean": {"for electrons": 0.44, "for holes": 0.71}, "doped": {"for electrons": 0.1, "for holes": 1.05}}}, "over_all_sorts_of_site_in_r2SCAN": {"lowest_sort": {"at the interface": "in place of Mo", "inside Si": "as an interstitial", "inside MoSi₂": "in place of Mo"}, "segregation_energy_eV": {"from the interior of Si": -2.23, "from the interior of MoSi₂": -1.2}, "electron_barrier_shift_eV": -0.24}, "sites": [{"relaxed_in": "r2SCAN", "place": "the interior of Si", "sort": "as an interstitial", "height_over_the_boundary_A": -12.5, "neighbours": "6 Si at 2.33 Å", "moment_muB": {"r2SCAN": 1.4}, "counts_as_the_interface": false, "energy_eV": {"r2SCAN": 2.23}}, {"relaxed_in": "r2SCAN", "place": "the second atomic layer of MoSi₂", "sort": "in place of Mo", "height_over_the_boundary_A": 3.2, "neighbours": "9 Si at 2.30 to 2.55 Å and 2 Mo at 3.00 to 3.06 Å", "replaces_atom": 98, "counts_as_the_interface": true, "energy_eV": {"r2SCAN": 0.0, "HSE06": 0.0}, "electron_barrier_shift_eV": {"r2SCAN": -0.24, "HSE06": -0.34}}, {"relaxed_in": "r2SCAN", "place": "the second atomic layer of MoSi₂", "sort": "in place of Mo", "height_over_the_boundary_A": 3.4, "neighbours": "8 Si at 2.34 to 2.65 Å and 2 Mo at 2.95 to 2.96 Å", "replaces_atom": 89, "moved_off_that_site_A": 0.5, "moment_muB": {"r2SCAN": 0.5}, "counts_as_the_interface": true, "energy_eV": {"r2SCAN": 0.13, "HSE06": null}, "electron_barrier_shift_eV": {"r2SCAN": -0.21, "HSE06": null}}, {"relaxed_in": "r2SCAN", "place": "the second atomic layer of MoSi₂", "sort": "in place of Mo", "height_over_the_boundary_A": 3.4, "neighbours": "8 Si at 2.30 to 2.64 Å and 2 Mo at 2.90 to 3.00 Å", "replaces_atom": 107, "moved_off_that_site_A": 0.5, "counts_as_the_interface": true, "energy_eV": {"r2SCAN": 0.86}, "electron_barrier_shift_eV": {"r2SCAN": -0.07}}, {"relaxed_in": "r2SCAN", "place": "the second atomic layer of MoSi₂", "sort": "in place of Mo", "height_over_the_boundary_A": 3.5, "neighbours": "8 Si at 2.30 to 2.61 Å and 2 Mo at 2.91 to 2.93 Å", "replaces_atom": 107, "moved_off_that_site_A": 0.6, "largest_move_of_another_atom_A": 0.8, "counts_as_the_interface": true, "energy_eV": {"r2SCAN": 0.61}, "electron_barrier_shift_eV": {"r2SCAN": 0.06}}, {"relaxed_in": "r2SCAN", "place": "the interior of MoSi₂", "sort": "in place of Mo", "height_over_the_boundary_A": 7.6, "neighbours": "10 Si at 2.51 to 2.69 Å and 4 Mo at 3.14 to 3.25 Å", "replaces_atom": 104, "moment_muB": {"r2SCAN": 2.6}, "counts_as_the_interface": false, "energy_eV": {"r2SCAN": 1.22}, "raises_the_upper_ends_levels_against_the_lowers_by_eV": {"r2SCAN": 0.15}}, {"relaxed_in": "r2SCAN", "place": "the interior of MoSi₂", "sort": "in place of Mo", "height_over_the_boundary_A": 9.9, "neighbours": "10 Si at 2.53 to 2.60 Å and 4 Mo at 3.16 to 3.18 Å", "replaces_atom": 128, "moment_muB": {"r2SCAN": 2.5}, "counts_as_the_interface": false, "energy_eV": {"r2SCAN": 1.2, "HSE06": null}}], "change_in_an_electrons_potential_energy": {"about": "In r²SCAN, with the dopant on that lowest site: the median over the other atoms in slices of 4 Å, against the deep atoms of Si.", "height_over_the_boundary_A": [-30, -27, -23, -18, -14, -10, -6, -2, 2, 6, 10, 13, 17], "eV": [0.01, 0.0, 0.0, -0.01, -0.02, -0.04, -0.07, -0.12, -0.21, 0.1, 0.17, 0.24, 0.29]}, "why_null": ["For HSE06's segregation energy from MoSi₂ and an energy in sites: a run gave no sound result.", "For an energy in sites and a shift in sites: the metal took on a moment far from the dopant, which the clean cell wasn't allowed."], "structures": {"about": "Cartesian positions in Å, both relaxed in r²SCAN. The doped one has the lowest site at the interface, and began from PET-MAD's relaxed structure. Atoms count from 1.", "cell": [[7.6993, 0.0, 0.0], [-3.8496, 6.6678, 0.0], [0.0, 0.0, 61.3805]], "boundary_z": 38.17, "held_atoms": [1, 2, 8, 9, 15, 16, 22, 23, 29, 30, 31, 32, 122, 123, 124, 125, 126, 127, 134, 135, 136, 137, 138, 139, 146, 147, 148, 149, 150, 151], "clean": ["Si -1.913 3.330 7.995", "Si 0.012 4.442 8.755", "Si 0.013 4.442 11.109", "Si 1.937 5.554 11.895", "Si 1.938 5.554 14.252", "Si -3.837 6.665 15.038", "Si -3.837 6.665 17.395", "Si -3.837 6.664 7.995", "Si 1.937 1.108 8.755", "Si 1.938 1.108 11.109", "Si 3.862 2.220 11.895", "Si 3.862 2.220 14.252", "Si -1.913 3.331 15.038", "Si -1.912 3.331 17.395", "Si 1.937 3.331 7.995", "Si 3.862 4.442 8.755", "Si 3.862 4.442 11.109", "Si -1.912 5.553 11.896", "Si -1.912 5.554 14.252", "Si 0.012 6.665 15.037", "Si 0.013 6.665 17.394", "Si 0.012 6.664 7.995", "Si 5.787 1.108 8.755", "Si 5.787 1.108 11.109", "Si 0.012 2.220 11.896", "Si 0.013 2.220 14.252", "Si 1.937 3.331 15.037", "Si 1.938 3.332 17.394", "H -1.912 3.331 6.500", "H -3.838 6.665 6.500", "H 1.937 3.331 6.500", "H 0.012 6.664 6.500", "Si 1.937 1.109 18.180", "Si 1.937 1.109 20.537", "Si 3.861 2.221 21.324", "Si 3.861 2.221 23.682", "Si -1.913 3.333 24.465", "Si -1.913 3.332 26.822", "Si 0.010 4.443 27.612", "Si 0.007 4.442 29.970", "Si 1.933 5.554 30.750", "Si 0.013 4.443 18.180", "Si 0.013 4.444 20.537", "Si 1.937 5.555 21.326", "Si 1.937 5.555 23.684", "Si -3.836 6.668 24.465", "Si -3.834 6.669 26.821", "Si 1.937 1.111 27.620", "Si 1.939 1.112 29.983", "Si 3.874 2.230 30.744", "Si 5.786 1.109 18.181", "Si 5.787 1.109 20.539", "Si 0.012 2.221 21.322", "Si 0.012 2.222 23.679", "Si 1.936 3.332 24.469", "Si 1.935 3.332 26.827", "Si 3.861 4.447 27.604", "Si 3.860 4.449 29.958", "Si -1.918 5.552 30.759", "Si 3.862 4.443 18.181", "Si 3.862 4.443 20.538", "Si -1.912 5.555 21.322", "Si -1.912 5.555 23.679", "Si 0.010 6.666 24.469", "Si 0.010 6.666 26.826", "Si 5.788 1.109 27.604", "Si 5.788 1.107 29.958", "Si 0.004 2.220 30.759", "Si 1.926 5.549 33.108", "Si 3.847 6.659 33.900", "Si 3.828 6.648 36.260", "Si 1.901 1.090 37.035", "Si 1.814 1.041 39.370", "Si 3.888 2.237 33.097", "Si -1.900 3.342 33.954", "Si -1.870 3.360 36.341", "Si 0.089 4.489 37.022", "Si 0.839 4.923 39.224", "Si -1.922 5.551 33.118", "Si 3.850 0.017 33.863", "Si 3.852 0.022 36.209", "Si 5.766 1.119 37.038", "Si 5.551 0.653 39.332", "Si 0.002 2.217 33.118", "Si 1.945 3.314 33.862", "Si 1.949 3.313 36.208", "Si 3.854 4.425 37.037", "Si 3.348 4.470 39.333", "Mo 3.651 2.101 41.125", "Si 0.976 6.480 41.372", "Si 2.255 4.263 41.372", "Mo 5.531 3.187 43.516", "Si 6.825 0.958 43.441", "Si 4.248 5.422 43.442", "Mo -0.229 4.306 45.781", "Si 1.061 2.067 45.776", "Si -1.523 6.543 45.776", "Mo -0.219 4.312 41.411", "Si 0.972 2.150 41.175", "Si -1.497 6.425 41.176", "Mo 1.708 5.424 43.544", "Si 3.007 3.172 43.493", "Si 4.256 1.008 43.493", "Mo 3.632 6.535 45.767", "Si 4.909 4.299 45.766", "Si 6.182 2.091 45.766", "Mo 3.594 6.514 41.117", "Si 4.988 4.286 41.163", "Si 6.212 2.166 41.162", "Mo 1.692 0.970 43.429", "Si -0.880 5.413 43.540", "Si 0.402 3.188 43.540", "Mo 3.610 2.077 45.772", "Si 1.062 6.522 45.786", "Si 2.334 4.316 45.786", "Mo 1.698 5.418 48.053", "Si 2.986 3.185 48.056", "Si 4.257 0.983 48.056", "Mo 3.622 6.529 50.330", "Si 4.912 4.296 50.329", "Si 6.182 2.094 50.328", "Mo 1.698 0.973 52.604", "Si -0.863 5.409 52.604", "Si 0.409 3.205 52.604", "Mo 3.623 2.084 54.880", "Si 1.062 6.520 54.880", "Si 2.334 4.316 54.880", "Mo 1.697 0.973 48.056", "Si -0.865 5.408 48.056", "Si 0.407 3.204 48.056", "Mo 3.623 2.084 50.331", "Si 1.063 6.519 50.331", "Si 2.333 4.317 50.331", "Mo 5.548 3.196 52.604", "Si 6.837 0.963 52.604", "Si 4.259 5.428 52.604", "Mo -0.227 4.307 54.880", "Si 1.062 2.075 54.880", "Si -1.516 6.539 54.880", "Mo 5.544 3.194 48.049", "Si 6.837 0.962 48.048", "Si 4.257 5.429 48.048", "Mo -0.227 4.307 50.329", "Si 1.062 2.073 50.331", "Si -1.517 6.540 50.331", "Mo 1.698 5.418 52.604", "Si 2.987 3.186 52.604", "Si 4.259 0.983 52.604", "Mo 3.623 6.529 54.880", "Si 4.912 4.297 54.880", "Si 6.184 2.094 54.880"], "doped": ["Si -1.913 3.330 8.059", "Si 0.012 4.442 8.819", "Si 0.007 4.438 11.171", "Si 1.931 5.549 11.956", "Si 1.927 5.546 14.310", "Si -3.849 6.657 15.094", "Si -3.854 6.654 17.449", "Si -3.837 6.664 8.059", "Si 1.937 1.108 8.819", "Si 1.932 1.104 11.171", "Si 3.856 2.215 11.956", "Si 3.851 2.212 14.311", "Si -1.924 3.323 15.095", "Si -1.929 3.320 17.450", "Si 1.937 3.331 8.059", "Si 3.862 4.442 8.819", "Si 3.857 4.438 11.171", "Si -1.919 5.549 11.956", "Si -1.923 5.546 14.310", "Si 0.001 6.657 15.094", "Si -0.004 6.654 17.449", "Si 0.012 6.664 8.059", "Si 5.787 1.108 8.819", "Si 5.782 1.104 11.171", "Si 0.006 2.215 11.956", "Si 0.002 2.212 14.310", "Si 1.925 3.323 15.094", "Si 1.921 3.320 17.449", "H -1.912 3.331 6.564", "H -3.838 6.665 6.564", "H 1.937 3.331 6.564", "H 0.012 6.664 6.564", "Si 1.919 1.097 18.232", "Si 1.914 1.095 20.587", "Si 3.838 2.206 21.369", "Si 3.833 2.203 23.723", "Si -1.944 3.314 24.507", "Si -1.949 3.312 26.861", "Si -0.024 4.424 27.638", "Si -0.029 4.422 29.989", "Si 1.891 5.531 30.778", "Si -0.005 4.431 18.234", "Si -0.010 4.429 20.589", "Si 1.914 5.540 21.375", "Si 1.908 5.538 23.732", "Si -3.866 6.650 24.514", "Si -3.870 6.648 26.871", "Si 1.902 1.091 27.664", "Si 1.897 1.089 30.027", "Si 3.828 2.204 30.802", "Si 5.769 1.097 18.233", "Si 5.764 1.094 20.588", "Si -0.011 2.206 21.371", "Si -0.017 2.203 23.726", "Si 1.908 3.313 24.510", "Si 1.903 3.309 26.865", "Si 3.825 4.422 27.646", "Si 3.819 4.420 30.001", "Si -1.953 5.521 30.784", "Si 3.844 4.432 18.233", "Si 3.839 4.429 20.588", "Si -1.937 5.540 21.371", "Si -1.942 5.538 23.726", "Si -0.020 6.650 24.510", "Si -0.026 6.649 26.865", "Si 5.749 1.090 27.646", "Si 5.743 1.088 30.000", "Si -0.040 2.207 30.784", "Si 1.886 5.529 33.131", "Si 3.821 6.646 33.875", "Si 3.800 6.633 36.213", "Si 1.855 1.066 37.066", "Si 1.854 1.066 39.401", "Si 3.828 2.205 33.163", "Si -1.955 3.312 34.003", "Si -1.954 3.311 36.402", "Si -0.013 4.432 37.121", "Si 0.659 4.818 39.359", "Si -1.956 5.512 33.138", "Si 3.806 -0.028 33.909", "Si 3.786 -0.041 36.259", "Si 5.723 1.047 37.024", "Si 5.797 0.255 39.208", "Si -0.049 2.209 33.137", "Si 1.883 3.303 33.909", "Si 1.863 3.290 36.258", "Si 3.774 4.423 37.024", "Si 3.132 4.866 39.214", "Mo 3.631 2.090 41.315", "Si 1.005 6.530 41.338", "Si 2.308 4.263 41.343", "Mo 5.570 3.209 43.526", "Si 6.829 0.968 43.469", "Si 4.259 5.421 43.470", "Mo -0.221 4.311 45.769", "Si 1.065 2.064 45.775", "Si -1.524 6.547 45.775", "Co -0.189 4.331 41.437", "Si 0.964 2.207 41.192", "Si -1.448 6.392 41.191", "Mo 1.695 5.418 43.507", "Si 3.003 3.180 43.511", "Si 4.262 1.000 43.511", "Mo 3.620 6.529 45.756", "Si 4.911 4.303 45.783", "Si 6.188 2.092 45.783", "Mo 3.656 6.548 41.106", "Si 4.972 4.249 41.212", "Si 6.169 2.170 41.211", "Mo 1.674 0.960 43.401", "Si -0.861 5.405 43.542", "Si 0.406 3.210 43.542", "Mo 3.619 2.083 45.760", "Si 1.062 6.523 45.799", "Si 2.335 4.316 45.798", "Mo 1.699 5.419 48.048", "Si 2.986 3.186 48.063", "Si 4.258 0.983 48.063", "Mo 3.623 6.530 50.325", "Si 4.912 4.296 50.334", "Si 6.183 2.095 50.334", "Mo 1.698 0.973 52.604", "Si -0.863 5.409 52.604", "Si 0.409 3.205 52.604", "Mo 3.623 2.084 54.881", "Si 1.062 6.520 54.881", "Si 2.334 4.316 54.881", "Mo 1.697 0.973 48.040", "Si -0.864 5.409 48.061", "Si 0.409 3.204 48.061", "Mo 3.622 2.084 50.326", "Si 1.063 6.519 50.336", "Si 2.333 4.318 50.336", "Mo 5.548 3.196 52.604", "Si 6.837 0.963 52.604", "Si 4.259 5.428 52.604", "Mo -0.227 4.307 54.881", "Si 1.062 2.075 54.881", "Si -1.516 6.539 54.881", "Mo 5.545 3.195 48.041", "Si 6.836 0.963 48.057", "Si 4.258 5.429 48.056", "Mo -0.227 4.307 50.324", "Si 1.062 2.073 50.335", "Si -1.517 6.541 50.335", "Mo 1.698 5.418 52.604", "Si 2.987 3.186 52.604", "Si 4.259 0.983 52.604", "Mo 3.623 6.529 54.881", "Si 4.912 4.297 54.881", "Si 6.184 2.094 54.881"]}, "notes_on_the_results": {"warnings": ["In r²SCAN the fit leaves MoSi₂ under a mean pressure of 7.0 GPa, which can move a misfitting dopant's energy there by tenths of an eV from a relaxed film's."]}, "run_times": ["r²SCAN relaxation in our DFT code, 22 runs (151 to 152 atoms): 166 to 1,869 s each on 16 vCPUs (AMD EPYC).", "search of the dopant's sites with the learned potential PET-MAD (151 atoms): 524 s on 16 vCPUs (AMD EPYC).", "r²SCAN single point in our DFT code, 15 runs (2 to 151 atoms): 3 to 537 s each on 16 vCPUs (AMD EPYC).", "r²SCAN single point in our DFT code, 3 runs (151 to 152 atoms): 599 to 836 s each on 32 vCPUs (AMD EPYC).", "r²SCAN single point in our DFT code (151 atoms): 3,180 s on 32 vCPUs (AMD EPYC).", "HSE06 single point in our DFT code, 4 runs (151 atoms): 229 to 767 s each on 32 vCPUs (AMD EPYC).", "HSE06 single point in our DFT code, 2 runs (151 atoms): 206 to 232 s each on 16 vCPUs (AMD EPYC).", "run in our DFT code that needed a larger machine, 2 runs (151 atoms): 630 to 640 s each on 32 vCPUs (AMD EPYC).", "run in our DFT code that needed a larger machine, 2 runs (151 atoms): 684 to 799 s each on 60 vCPUs (Intel Xeon).", "HSE06 single point in our DFT code, 2 runs (151 atoms): 1,301 to 1,424 s each on 60 vCPUs (Intel Xeon).", "HSE06 single point in our DFT code, with no result: 1,151 s on 32 vCPUs (AMD EPYC).", "r²SCAN band edges of a bulk crystal in our DFT code, 2 runs (2 atoms): 5 s each on 16 vCPUs (AMD EPYC).", "HSE06 band edges of a bulk crystal in our DFT code (2 atoms): 7 s on 16 vCPUs (AMD EPYC)."]}